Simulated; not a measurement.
{"formula": "Cr2UO6", "space_group": "P-31m", "property": "magnetic ordering temperature, exchange couplings and magnons", "method": {"name": "r²SCAN linear response, with a classical Monte Carlo", "program": "The DFT code and UppASD 6.0.2"}, "notes": ["The spins are turned slightly, with all the electrons free to relax, and the energy is mapped on E = −Σ J e·e over pairs of unit vectors, so a positive J favours parallel spins.", "The magnons are from linear spin-wave theory without anisotropy.", "The response leaves out the U with which the crystal was relaxed.", "The Curie–Weiss temperature is much rougher than an ordering temperature, and can have the wrong sign where couplings compete.", "A coupling's neighbours are the number of such pairs that an atom of its first site has, on average.", "With the same couplings, quantum spins S would have mean-field and Curie–Weiss temperatures (S + 1)/S times as large as these classical ones.", "The values leave out spin–orbit coupling.", "The remaining notes are on the crystal's structure and ground state.", "The measured crystal that matches it was made under high pressure, and may be only metastable at normal pressure.", "In our tests on oxides, the gap in r²SCAN with a U missed measured ones by 0.5 eV on average, and was about as often too wide as too narrow.", "With spin–orbit coupling a gap in r²SCAN+U is usually too narrow, so it needn't be nearer the real one than the gap without.", "r²SCAN+U can choose the wrong magnetic order, or give one to a crystal that really has none."], "caution": "Some of these results are doubtful; see the notes after them.", "structure": {"cell": {"a": 4.991, "c": 4.651}, "sites": [["Cr", "2c", "1/3", "2/3", 0], ["U", "1b", 0, 0, 0.5], ["O", "6k", 0.3405, 0, 0.2343]], "relaxed_in": "r²SCAN+U (U = 1 eV on Cr and 1 eV on uranium)", "starting_structure": "a measured one from the Crystallography Open Database"}, "values": {"neel_temperature_K": 109, "mean_field_temperature_K": 236, "curie_weiss_temperature_K": -199, "model_keeps_the_order": true, "magnon_bandwidth_meV": 43, "fastest_magnon_speed_km_per_s": 14, "slowest_magnon_speed_km_per_s": 2.0, "mean_spins_with_what_they_induce_μB": {"Cr": 2.92}, "chief_couplings": [{"pair": "Cr–Cr", "distance_Å": 2.88, "neighbours": 3, "spins": "opposed", "J_meV": -18.7}, {"pair": "Cr–Cr", "distance_Å": 4.99, "neighbours": 6, "spins": "parallel", "J_meV": 0.6}, {"pair": "Cr–Cr", "distance_Å": 7.41, "neighbours": 6, "spins": "parallel", "J_meV": 0.36}]}, "ground_state": {"method": "r²SCAN+U", "program": "dft", "energy_above_hull_meV_per_atom": 0, "magnetic_order": "antiferromagnetic"}, "notes_on_the_results": {"notes": ["In this calculation it is an insulator.", "All of one atom's couplings add up to: Cr +60.9 meV. In such a sum each counts as positive where it favours this order. The model fades them out between 7 and 14 Å, and each sum is of the faded ones, though the chief couplings are given whole. In the model, parallel spins lie 56 meV per spin above this order, with the structure held.", "In the model this order is stable against every small turn, so no spiral, canting or other order lies lower.", "In one direction its order has next to no stiffness, since its layers or chains are hardly coupled or since couplings cancel, and a lone layer or chain of such spins never quite orders. So the Monte Carlo's figure is only an estimate: the temperature at which the order spreads across the finite sample that was simulated, or across one of its layers. Whether and where the real crystal orders would depend on its anisotropy and on quantum fluctuations, which are left out.", "The response is on a k-mesh of 196 points, with a smearing of 0.05 eV.", "For Cr, Mn, Fe and Ni, r²SCAN's couplings are usually too strong (judging by Alaei et al., arXiv:2504.15764). Classical spins order too low, which partly hides that in the temperature."]}, "run_times": {"this_property": ["r²SCAN single point (18 atoms, 75 k-points, spin-polarised, light settings): 12 s on 4 vCPUs (AMD EPYC).", "r²SCAN single point with exchange couplings (18 atoms, 196 k-points, spin-polarised): 6.8 min on 16 vCPUs (Intel Xeon).", "UppASD, classical Heisenberg Monte Carlo temperature scan with the model's ground state and spin waves (4 spins and 450 couplings per cell, supercells of some thousands of spins): 5.9 min on 2 vCPUs (AMD EPYC).", "Together these used 2.0 vCPU-hours."]}}